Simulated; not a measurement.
{"series": "Wet etching by water, with 6 further water molecules: M(OH)₂(H₂O)–AsH₂", "what_changes": "the element M", "about": "These values are gathered from the members' own records, and the series may have further members that aren't given here. A pair of members is compared in the methods that have both. The methods disagree on it if two put it in opposite orders, each by more than any stated margin, and it's otherwise too close to tell if one is within that margin. Signs are counted likewise. A percentage is null where the mean size is within the margin. Agreement between methods doesn't show that they're right.", "quantities": [{"quantity": "the free-energy barrier at 25 °C, in kJ/mol, as the largest rise from the separate reactants, their complex or an intermediate", "methods_and_checks": ["Each cluster is a free molecule, whose name gives the bond that breaks after a dash, or as atoms 1 and 2 of its SMILES, and one step's rate isn't a film's etch rate. The functionals' values are def2-TZVPD single points by PySCF 2.15.1, in SMD water unless another continuum is named, on B3LYP-D4's structures, which a learned potential proposed, and with B3LYP-D4's vibrations. Any CCSD(T) is Psi4 1.11's DLPNO, with MP2's correction to the basis limit and ωB97M-V's solvation. The separate reactants are the cluster alone, and the etchant with its waters, each at 1 mol/L but for water, which is pure. Every method's barrier is along the path whose top is the lowest found by ωB97M-V, though it may start from a minimum beside that path, and every method's highest free energy is on that same path, which needn't be the lowest by the other methods. These calculations missed their check against measurements. ωB97M-V's barriers are 13 kJ/mol (17%) off on average for molecules in water, and order 49 of 53 clearly different pairs rightly, but its differences are about as far off as the measured ones are large. Against films' etch rates it's 27 kJ/mol (30%) off for Si, Ge and their compounds, and 44 (54%) too low for metals' oxides. It orders only 24 of 35 clear pairs of films rightly, and wrongly makes nitride faster than silica in dilute HF, and Ge slower than Si in H₂O₂.", "A metal starts with at most four neighbours here, fewer than it has in many solids, and so may react far more easily than its film. Its levels include its uptake of water, which is taken to be fast, so they aren't like for like with a nonmetal's. It can take up only the case's own few waters, which it shares with any second metal, so it may still have too few."], "members": [{"member": "Ga(OH)₂(H₂O)–AsH₂", "note": "Hydrolysis.", "ωB97M-V": 78.7, "PBE0-D3(BJ)": 69.6, "r²SCAN-D4": 67.7, "LC-ωPBE-D3(BJ)": 60.4, "ωB97M-V in C-PCM": 95.2}, {"member": "In(OH)₂(H₂O)–AsH₂", "note": "Hydrolysis.", "ωB97M-V": 105.0, "PBE0-D3(BJ)": 87.3, "r²SCAN-D4": 91.7, "LC-ωPBE-D3(BJ)": 84.7, "ωB97M-V in C-PCM": 131.5}], "agreement": {"margin": 4.0, "all methods": {"on_each_member's_sign": {"agree": 2, "disagree": 0}, "on_each_pair's_order": {"agree": 1, "disagree": 0}}, "PBE0-D3(BJ) against ωB97M-V": {"on_each_member's_sign": {"agree": 2, "disagree": 0}, "on_each_pair's_order": {"agree": 1, "disagree": 0}, "mean_difference": -13.4, "mean_absolute_difference_as_percent_of_the_mean_size": 14.6, "mean_absolute_difference_in_changes_between_members_as_percent_of_their_mean_size": 32.7}, "r²SCAN-D4 against ωB97M-V": {"on_each_member's_sign": {"agree": 2, "disagree": 0}, "on_each_pair's_order": {"agree": 1, "disagree": 0}, "mean_difference": -12.1, "mean_absolute_difference_as_percent_of_the_mean_size": 13.2, "mean_absolute_difference_in_changes_between_members_as_percent_of_their_mean_size": 8.7}, "LC-ωPBE-D3(BJ) against ωB97M-V": {"on_each_member's_sign": {"agree": 2, "disagree": 0}, "on_each_pair's_order": {"agree": 1, "disagree": 0}, "mean_difference": -19.3, "mean_absolute_difference_as_percent_of_the_mean_size": 21.0, "mean_absolute_difference_in_changes_between_members_as_percent_of_their_mean_size": 7.6}, "ωB97M-V in C-PCM against ωB97M-V": {"on_each_member's_sign": {"agree": 2, "disagree": 0}, "on_each_pair's_order": {"agree": 1, "disagree": 0}, "mean_difference": 21.5, "mean_absolute_difference_as_percent_of_the_mean_size": 23.4, "mean_absolute_difference_in_changes_between_members_as_percent_of_their_mean_size": 38.0}}}, {"quantity": "the path's highest free energy above the separate reactants at 25 °C, in kJ/mol", "methods_and_checks": ["Each cluster is a free molecule, whose name gives the bond that breaks after a dash, or as atoms 1 and 2 of its SMILES, and one step's rate isn't a film's etch rate. The functionals' values are def2-TZVPD single points by PySCF 2.15.1, in SMD water unless another continuum is named, on B3LYP-D4's structures, which a learned potential proposed, and with B3LYP-D4's vibrations. Any CCSD(T) is Psi4 1.11's DLPNO, with MP2's correction to the basis limit and ωB97M-V's solvation. The separate reactants are the cluster alone, and the etchant with its waters, each at 1 mol/L but for water, which is pure. Every method's barrier is along the path whose top is the lowest found by ωB97M-V, though it may start from a minimum beside that path, and every method's highest free energy is on that same path, which needn't be the lowest by the other methods. These calculations missed their check against measurements. ωB97M-V's barriers are 13 kJ/mol (17%) off on average for molecules in water, and order 49 of 53 clearly different pairs rightly, but its differences are about as far off as the measured ones are large. Against films' etch rates it's 27 kJ/mol (30%) off for Si, Ge and their compounds, and 44 (54%) too low for metals' oxides. It orders only 24 of 35 clear pairs of films rightly, and wrongly makes nitride faster than silica in dilute HF, and Ge slower than Si in H₂O₂.", "A metal starts with at most four neighbours here, fewer than it has in many solids, and so may react far more easily than its film. Its levels include its uptake of water, which is taken to be fast, so they aren't like for like with a nonmetal's. It can take up only the case's own few waters, which it shares with any second metal, so it may still have too few."], "members": [{"member": "Ga(OH)₂(H₂O)–AsH₂", "ωB97M-V": 72.3, "PBE0-D3(BJ)": 50.8, "r²SCAN-D4": 46.3, "LC-ωPBE-D3(BJ)": 53.2, "ωB97M-V in C-PCM": 74.5}, {"member": "In(OH)₂(H₂O)–AsH₂", "ωB97M-V": 87.8, "PBE0-D3(BJ)": 65.8, "r²SCAN-D4": 62.0, "LC-ωPBE-D3(BJ)": 66.1, "ωB97M-V in C-PCM": 91.7}], "agreement": {"margin": 4.0, "all methods": {"on_each_member's_sign": {"agree": 2, "disagree": 0}, "on_each_pair's_order": {"agree": 1, "disagree": 0}}, "PBE0-D3(BJ) against ωB97M-V": {"on_each_member's_sign": {"agree": 2, "disagree": 0}, "on_each_pair's_order": {"agree": 1, "disagree": 0}, "mean_difference": -21.8, "mean_absolute_difference_as_percent_of_the_mean_size": 27.2, "mean_absolute_difference_in_changes_between_members_as_percent_of_their_mean_size": 3.2}, "r²SCAN-D4 against ωB97M-V": {"on_each_member's_sign": {"agree": 2, "disagree": 0}, "on_each_pair's_order": {"agree": 1, "disagree": 0}, "mean_difference": -25.9, "mean_absolute_difference_as_percent_of_the_mean_size": 32.4, "mean_absolute_difference_in_changes_between_members_as_percent_of_their_mean_size": 1.3}, "LC-ωPBE-D3(BJ) against ωB97M-V": {"on_each_member's_sign": {"agree": 2, "disagree": 0}, "on_each_pair's_order": {"agree": 1, "disagree": 0}, "mean_difference": -20.4, "mean_absolute_difference_as_percent_of_the_mean_size": 25.5, "mean_absolute_difference_in_changes_between_members_as_percent_of_their_mean_size": 16.8}, "ωB97M-V in C-PCM against ωB97M-V": {"on_each_member's_sign": {"agree": 2, "disagree": 0}, "on_each_pair's_order": {"agree": 1, "disagree": 0}, "mean_difference": 3.05, "mean_absolute_difference_as_percent_of_the_mean_size": 3.8, "mean_absolute_difference_in_changes_between_members_as_percent_of_their_mean_size": 11.0}}}, {"quantity": "the free energy of the whole reaction with the neutral reagent, between separate molecules with no explicit water at 25 °C, in kJ/mol", "methods_and_checks": ["Each cluster is a free molecule, whose name gives the bond that breaks after a dash, or as atoms 1 and 2 of its SMILES, and one step's rate isn't a film's etch rate. The functionals' values are def2-TZVPD single points by PySCF 2.15.1, in SMD water unless another continuum is named, on B3LYP-D4's structures, which a learned potential proposed, and with B3LYP-D4's vibrations. Any CCSD(T) is Psi4 1.11's DLPNO, with MP2's correction to the basis limit and ωB97M-V's solvation. The separate reactants are the cluster alone, and the etchant with its waters, each at 1 mol/L but for water, which is pure.", "Against eight measured equilibria, ωB97M-V's net reactions are 28 kJ/mol (109%) too favourable for the four in which HF replaces a borate's OH, and 6 (47%) off on average for the rest."], "members": [{"member": "Ga(OH)₂(H₂O)–AsH₂", "ωB97M-V": -3.9, "PBE0-D3(BJ)": 5.7, "r²SCAN-D4": -3.4, "LC-ωPBE-D3(BJ)": -3.9, "CCSD(T)": -2.5, "ωB97M-V in C-PCM": -4.3}, {"member": "In(OH)₂(H₂O)–AsH₂", "ωB97M-V": 39.3, "PBE0-D3(BJ)": 50.1, "r²SCAN-D4": 41.3, "LC-ωPBE-D3(BJ)": 35.0, "CCSD(T)": 39.5, "ωB97M-V in C-PCM": 41.1}], "agreement": {"margin": 4.0, "all methods": {"on_each_member's_sign": {"agree": 1, "disagree": 1}, "on_each_pair's_order": {"agree": 1, "disagree": 0}}, "PBE0-D3(BJ) against ωB97M-V": {"on_each_member's_sign": {"agree": 1, "disagree": 0, "too_close_to_tell": 1}, "on_each_pair's_order": {"agree": 1, "disagree": 0}, "mean_difference": 10.2, "mean_absolute_difference_as_percent_of_the_mean_size": 47.2, "mean_absolute_difference_in_changes_between_members_as_percent_of_their_mean_size": 2.8}, "r²SCAN-D4 against ωB97M-V": {"on_each_member's_sign": {"agree": 1, "disagree": 0, "too_close_to_tell": 1}, "on_each_pair's_order": {"agree": 1, "disagree": 0}, "mean_difference": 1.25, "mean_absolute_difference_as_percent_of_the_mean_size": 5.8, "mean_absolute_difference_in_changes_between_members_as_percent_of_their_mean_size": 3.5}, "LC-ωPBE-D3(BJ) against ωB97M-V": {"on_each_member's_sign": {"agree": 1, "disagree": 0, "too_close_to_tell": 1}, "on_each_pair's_order": {"agree": 1, "disagree": 0}, "mean_difference": -2.15, "mean_absolute_difference_as_percent_of_the_mean_size": 10.0, "mean_absolute_difference_in_changes_between_members_as_percent_of_their_mean_size": 10.0}, "CCSD(T) against ωB97M-V": {"on_each_member's_sign": {"agree": 1, "disagree": 0, "too_close_to_tell": 1}, "on_each_pair's_order": {"agree": 1, "disagree": 0}, "mean_difference": 0.8, "mean_absolute_difference_as_percent_of_the_mean_size": 3.7, "mean_absolute_difference_in_changes_between_members_as_percent_of_their_mean_size": 2.8}, "ωB97M-V in C-PCM against ωB97M-V": {"on_each_member's_sign": {"agree": 1, "disagree": 0, "too_close_to_tell": 1}, "on_each_pair's_order": {"agree": 1, "disagree": 0}, "mean_difference": 0.7, "mean_absolute_difference_as_percent_of_the_mean_size": 5.1, "mean_absolute_difference_in_changes_between_members_as_percent_of_their_mean_size": 5.1}}}]}